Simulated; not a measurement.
{"formula": "PbZrO3", "space_group": "Imma", "property": "band gap under pressure", "method": {"name": "r²SCAN, from cells of slightly less and more volume with the shape and atoms relaxed, at 0 K", "program": "dft", "known_error": "In our tests of r²SCAN on nine mostly stiff crystals without moments, the gap's dE/d ln V was on average 1.0 eV from the measured one and its dE/dP 7 meV per GPa, though a soft crystal's error per GPa can be many times that."}, "notes": ["The slopes leave out spin–orbit coupling, which can change them.", "The remaining notes are on the crystal's structure and ground state.", "The gap in r²SCAN is typically 20 to 30% too narrow, by our tests.", "With spin–orbit coupling a gap in r²SCAN is usually too narrow, so it needn't be nearer the real one than the gap without."], "caution": "The crystal's structure or ground state is in some doubt; see the notes after the results.", "values": {"gap_slope_with_pressure_meV_per_GPa": -10.5, "gap_slope_with_log_volume_eV": 1.71, "least_direct_gap_slope_with_log_volume_eV": 1.45, "hydrostatic_bulk_modulus_GPa": 163}, "measured": ["Measured on PbZrO3 (orthorhombic perovskite, Pbam): bulk modulus 154 GPa.", "Measured on PbZrO3 (orthorhombic (I), Pbam): bulk modulus 154 GPa (K0' fixed at 4, Birch-Murnaghan fit, X-ray diffraction)."], "structure": {"cell": {"a": 5.857, "b": 8.196, "c": 5.897}, "sites": [["Pb", "4e", 0, 0.25, 0.481], ["Zr", "4a", 0, 0, 0], ["O", "4e", 0, 0.25, 0.9249], ["O", "8g", 0.25, 0.0455, 0.25]], "relaxed_in": "r²SCAN", "starting_structure": "a calculated one from the Open Quantum Materials Database"}, "ground_state": {"method": "r²SCAN", "program": "dft", "energy_above_hull_meV_per_atom": 47, "band_gap_eV": 2.56, "band_gap_with_spin_orbit_eV": 2.25, "magnetic_order": "none"}, "notes_on_the_results": {"notes": ["With 2% less and more volume (steps of 0.02 in ln V), and the shape and atoms relaxed, the pressure changes by +3.41 and −3.09 GPa, which is a bulk modulus of 163 GPa. Each 1% of volume changes a by 0.37%, b by 0.35% and c by 0.28%.", "The r²SCAN gap changes by −35 meV when squeezed and by +34 meV when stretched, so dE/d ln V is 1.71 eV and dE/dP is −10.5 meV per GPa.", "The least direct gap changes by −29 meV when squeezed and by +29 meV when stretched, so its dE/d ln V is 1.45 eV and its dE/dP is −8.9 meV per GPa.", "The remaining notes are on the crystal's structure and ground state.", "Another structure of this formula, a measured one (COD 2003071) in space group Pbam, lies 13 meV per atom below the crystal."]}, "run_times": {"this_property": ["r²SCAN relaxation in a fixed cell, 6 runs (10 atoms, 300 k-points): from 5 s (1 step) to 11 s (4 steps) on 16 vCPUs (AMD EPYC), summing to 52 s.", "r²SCAN single point with band energies, 3 runs (10 atoms, 4×4×4 k-mesh, bands at 56 k-points): 6 to 10 s each on 4 vCPUs (AMD EPYC), summing to 26 s.", "Together these used 16 vCPU-minutes."]}}